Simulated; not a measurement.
{"formula": "ZrCu2Zn20", "space_group": "Fd-3m", "property": "electric field gradients and quadrupole couplings", "method": {"name": "r²SCAN", "program": "dft", "known_error": "In our tests on 74 crystals, 83 quadrupole couplings of various elements lay typically 10% from the measured ones, and within 25% four times in five, though small ones can be far off."}, "notes": ["The gradients are for atoms at rest. Vzz is the tensor's principal value of largest size. A coupling is the size of eQVzz/h, for the isotope's tabulated quadrupole moment Q (Stone, IAEA, INDC(NDS)-0833, 2021). A site's number counts its element's sites in the structure's order."], "caution": "Some of these results are doubtful; see the notes after them.", "values": {"sites": {"Zr": {"Vzz_1e21_V_per_m2": 0.0}, "Cu": {"Vzz_1e21_V_per_m2": -2.48, "asymmetry": 0.0, "Vzz_axis": "along ⟨111⟩", "isotope": "63Cu", "quadrupole_coupling_size_MHz": 13.2, "highest_NQR_line_MHz": 6.61}, "Zn1": {"Vzz_1e21_V_per_m2": -6.51, "asymmetry": 0.0, "isotope": "67Zn", "quadrupole_coupling_size_MHz": 19.2, "highest_NQR_line_MHz": 5.76}, "Zn2": {"Vzz_1e21_V_per_m2": -4.26, "asymmetry": 0.52, "isotope": "67Zn", "quadrupole_coupling_size_MHz": 12.6, "highest_NQR_line_MHz": 3.6}, "Zn3": {"Vzz_1e21_V_per_m2": 3.96, "asymmetry": 0.63, "isotope": "67Zn", "quadrupole_coupling_size_MHz": 11.7, "highest_NQR_line_MHz": 3.29}}}, "structure": {"origin_choice": 2, "cell": {"a": 13.791}, "sites": [["Zr", "8a", 0.125, 0.125, 0.125], ["Cu", "16d", 0.5, 0.5, 0.5], ["Zn", "16c", 0, 0, 0], ["Zn", "48f", 0.4874, 0.125, 0.125], ["Zn", "96g", 0.0607, 0.0607, 0.3216]], "relaxed_in": "r²SCAN", "starting_structure": "a calculated one from the Materials Project"}, "ground_state": {"method": "r²SCAN", "program": "dft", "energy_above_hull_meV_per_atom": 0, "magnetic_order": "none"}, "notes_on_the_results": {"notes": ["Among the atoms of Cu, Vzz lies along 4 different directions.", "By Löwdin's projections, Cu's d orbitals hold 9.80 electrons, and dxy + dx²−y² − (dxz + dyz)/2 − dz² is +0.01, with z along the axis of Vzz. These counts move charge from anions to cations, so they compare only between sites with like neighbours, and to about 0.03 electron. A positive imbalance makes Vzz more positive, but uneven p orbitals, which aren't counted, often outweigh it.", "At Zn1, Zn2 and Zn3, a coarser mesh of k-points may change the gradient by up to a quarter, or by 0.04 × 10²¹ V/m² where it is small."]}, "run_times": {"this_property": ["r²SCAN single point with electric field gradients, 2 runs (46 atoms): 22 s (5×5×5 k-mesh) and 35 s (6×6×6 k-mesh) on 16 vCPUs (AMD EPYC).", "r²SCAN single point (46 atoms, 5×5×5 k-mesh): 49 s on 16 vCPUs (AMD EPYC).", "Together these used 28 vCPU-minutes."]}}